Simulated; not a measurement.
{"step": "CH2CHCHCH* → CHCHCHCH* + H*", "face": "tetragonal MoSi₂(112)", "about": "Part of a network of reactions for the thermal atomic layer deposition of MoSi2 on itself. The slab was cut from the crystal at rev-vdW-DF2's lattice (a = 3.215, c = 7.867 Å), and is 8.3 Å thick, with its lowest 57% of atoms held and Si outermost. In rev-vdW-DF2 it had the lowest surface energy of 19 endings of 9 low-index faces that aren't polar, each in its smallest cell, at chemical potentials midway between those of the film's equilibria with its two neighbouring solids. In rev-vdW-DF2's tests of this slab with Cl, CO and an adatom, a finer k-mesh than the energies' moved an energy of adsorption by up to 0.02 eV (1.8%), a wider cell (where the site was the same) by 0.03 eV (2.3%), and more held layers by 0.09 eV (7.4%), where the percentages are of those energies' mean size. Its outer atoms shift off their symmetric places, in patterns that lie within 0.02 eV a cell of one another. The film is taken to be this form of the crystal, though it may grow in another, or be amorphous.", "method": "Plane-wave PAW DFT in our DFT code. rev-vdW-DF2 made the structures and vibrations, from starts that learned potentials proposed, and r²SCAN+rVV10, optB88-vdW and RPBE are single points on those structures. optB88-vdW is close kin to rev-vdW-DF2, so their agreement shows little, and RPBE has no dispersion, so it binds large fragments too weakly. A star marks what is adsorbed. Each fragment is alone in its cell on a clean face, where a film that grows is crowded and rough. Energies are electronic, with no zero-point energy unless they say so. The slab is Mo24Si60, with its lowest 48 atoms held, in a cell of 1.24 nm² by 25 Å, with a dipole correction. Its k-mesh is 2×2 shifted for structures and 3×3 for energies, which are extrapolated from a Gaussian smearing of 0.2 eV. Each energy had a search for lower electronic states. rev-vdW-DF2's also tested for a magnet, and the other methods have spin only where it found one. Wavenumbers are with the slab held still, so by the reduced mass the stretch of a bond to one of its atoms is too low, by up to about half where that atom is much the lighter. Reactants and products are each at their lowest found, and apart, from runs that aren't among those timed here. Atoms count as bonded within 1.22 times the sum of their covalent radii plus 0.1 Å, and hollows of different stacking aren't told apart.", "search": "The learned potential PET-MAD began 18 scans and 40 guesses with the bonds half made, and refined the lowest, which it also tried at 24 other places. Another learned potential climbed from 32 copies of the lowest tops. DFT tried 2 of the lowest paths, and a lower one may exist. Moves between sites and conformers are taken to be faster than the step. One calculator jumped between all these structures, which is the likely cause of any warning on its trajectory's energy.", "known_errors": ["Against 15 barriers of small molecules on Ru, Rh, Ir and NiAl, derived from measurements (three are those of functionals that match molecular beams, one of them RPBE), the mean absolute error was 0.41 eV (46% of the mean size) in rev-vdW-DF2, 0.50 (55%) in r²SCAN+rVV10, 0.35 (39%) in optB88-vdW and 0.16 (18%) in RPBE. On average rev-vdW-DF2 put the 7 from the gas 0.56 eV (77%) too low, the 5 splittings on the surface 0.29 eV (31%) too low and the 3 recombinations 0.28 eV (22%) too high. In rev-vdW-DF2, 29 differences between them of over 0.2 eV (0.87 on average) were 58% off, and 86% had the right sign. So rev-vdW-DF2 missed our pass mark (0.2 eV and 25%, with differences under 50% off and 85% right in sign). RPBE met it. Trends between faces are barely tested. No measured case had a halogen, a precursor or a large ligand, or was on Mo or a silicide.", "A random 162 steps were searched again on PET-MAD alone, about three times as hard and from another seed. In rev-vdW-DF2 its top was over 0.1 eV lower (about 14% of a typical barrier) in 24, and that much higher in 11. Only 10 of the lower ones were converged saddles that lead to the products, and those were at most 0.5 eV lower.", "As a test of the program alone, VASP made r²SCAN+rVV10 single points on the same structures for 1099 steps of smaller fragments without spin. Its barriers differed from our DFT code's by a mean 0.004 eV (0.6% of their mean size), and by at most 0.03."], "outcome": "The top is a saddle that was converged on DFT's forces, with a negative curvature along its mode. DFT relaxations from its two sides gave the structures before and after it. Those could stop at 0.05 eV/Å, so either may be a shelf and no true minimum.", "top_above_the_reactants_eV": {"rev-vdW-DF2": 1.5, "r²SCAN+rVV10": 1.52, "optB88-vdW": 1.57, "RPBE": 1.63, "range": "0.13 eV, 8% of their mean size (0.07 eV without RPBE)"}, "reaction_energy_eV": {"rev-vdW-DF2": 0.34, "r²SCAN+rVV10": 0.29, "optB88-vdW": 0.33, "RPBE": 0.37, "range": "0.08 eV, 24% of their mean size (0.05 eV without RPBE)", "signs": "agree"}, "rates": {"about": "By transition-state theory, at kT/h over the highest in free energy of the top and the two sides, with no tunnelling, diffusion or count of equivalent paths. Where two fragments meet, a constant is per site, and is to be multiplied by both coverages. The adsorbate's atoms vibrate harmonically on a rigid slab, with imaginary modes and those under 50 cm⁻¹ raised to that, which understates the entropy of what is loosely bound.", "°C": [200, 300, 400], "forward": {"rev-vdW-DF2_zero_point_change_to_the_top_eV": -0.15, "rev-vdW-DF2_prefactor_over_the_top_at_300_°C_per_s": "4.3e+12", "log10_rate_constant_per_s": {"rev-vdW-DF2": [-1.8, 0.8, 2.6], "r²SCAN+rVV10": [-2.0, 0.6, 2.4], "optB88-vdW": [-2.6, 0.1, 2.0], "RPBE": [-3.2, -0.4, 1.6], "range": [1.4, 1.2, 1.0], "range_without_RPBE": [0.8, 0.7, 0.6]}}, "backward": {"rev-vdW-DF2_zero_point_change_to_the_top_eV": -0.05, "rev-vdW-DF2_prefactor_over_the_top_at_300_°C_per_s": "4.6e+12", "log10_rate_constant_per_s": {"rev-vdW-DF2": [0.8, 2.9, 4.4], "r²SCAN+rVV10": [0.1, 2.3, 3.8], "optB88-vdW": [-0.1, 2.2, 3.8], "RPBE": [-0.3, 2.0, 3.6], "range": [1.1, 0.9, 0.8], "range_without_RPBE": [0.9, 0.7, 0.6]}}}, "in_rev-vdW-DF2": {"apart": {"CH2CHCHCH*": "C to 1 Mo and 1 Si; C to 1 Si", "CHCHCHCH*": "C to 1 Si; C to 1 Mo; C to 1 Mo and 1 Si", "H*": "H to 1 Si"}, "along_the_path": {"before": {"eV_against_the_top_on_the_structures_mesh": -0.85, "parting_C7–H9_Å": 1.1, "bonded": "C to 2 Si; C to 1 Si"}, "top": {"eV_against_the_top_on_the_structures_mesh": 0.0, "parting_C7–H9_Å": 1.77, "bonded": "C to 2 Si; C to 1 Mo and 1 Si; H to 1 Mo and 1 Si"}, "after": {"eV_against_the_top_on_the_structures_mesh": -0.13, "parting_C7–H9_Å": 2.19, "bonded": "C to 2 Si; C to 1 Mo and 1 Si; H to 1 Mo and 1 Si"}}, "at_the_top": {"bonds_to_the_slab_Å": {"C1–Si(s)": [1.92, 1.98], "C7–Si(s)": [1.84], "C7–Mo(s)": [2.47], "H9–Si(s)": [1.78], "H9–Mo(s)": [1.81]}, "own_bonds_Å": {"C1–H2": 1.1, "C1–C3": 1.49, "C3–H4": 1.09, "C3–C5": 1.35, "C5–H6": 1.1, "C5–C7": 1.46, "C7–H8": 1.11}, "bader_charge_e": -2.32, "bader_charges_e": {"C1": -1.17, "H2": 0.03, "C3": -0.04, "H4": 0.02, "C5": -0.01, "H6": 0.02, "C7": -0.89, "H8": 0.04, "H9": -0.32}, "work_function_eV": {"clean": 4.58, "with_it": 4.26}, "d_band_centre_of_the_bonded_atoms_when_clean_eV": -0.28, "largest_move_of_a_slab_atom_Å": 0.7, "wavenumbers_cm-1": "459i 115 191 254 336 384 433 526 576 671 723 761 907 927 930 965 1058 1170 1203 1252 1364 1501 1577 2900 2952 3001 3046", "structure_Å": "C1 0.00 0.00 1.14; H2 0.23 1.02 1.48; C3 -0.68 -0.79 2.20; H4 -0.88 -0.22 3.12; C5 -1.04 -2.09 2.22; H6 -1.43 -2.47 3.17; C7 -0.96 -3.10 1.16; H8 -0.52 -4.04 1.55; H9 0.51 -3.34 0.20; Si(s) -1.23 -0.06 -0.41; Si(s) 1.44 -0.72 0.08; Mo(s) -0.31 -2.44 -1.13; Si(s) -2.28 -3.63 -0.01; Si(s) 2.16 -3.15 -0.45"}}, "doubts": ["Some of these results are doubtful; see the notes after them."], "notes_on_the_results": {"doubts": ["The top moves distant atoms of the slab by up to 0.52 Å, so its energy may include a change of the face itself."]}, "run_times": ["a search for a fragment's poses with the learned potential PET-MAD (93 atoms): 288 s on 16 vCPUs (AMD EPYC).", "a search for a step's saddles with the learned potential PET-MAD (93 atoms): 782 s on 16 vCPUs (AMD EPYC).", "rev-vdW-DF2 search for a saddle and its ends in our DFT code, with the learned potential PET-MAD choosing the steps (93 atoms): 482 s on 16 vCPUs (AMD EPYC).", "rev-vdW-DF2 relaxation of a slab in our DFT code (84 atoms): 23 s on 16 vCPUs (AMD EPYC).", "rev-vdW-DF2 single point on a slab in our DFT code, with a search for lower electronic states, 3 runs (84 to 93 atoms): 16 to 242 s each on 16 vCPUs (AMD EPYC).", "r²SCAN+rVV10 single point on a slab in our DFT code, with a search for lower electronic states, 2 runs (84 to 93 atoms): 84 to 92 s each on 16 vCPUs (AMD EPYC).", "optB88-vdW single point on a slab in our DFT code, with a search for lower electronic states, 2 runs (84 to 93 atoms): 29 to 35 s each on 16 vCPUs (AMD EPYC).", "RPBE single point on a slab in our DFT code, with a search for lower electronic states, 2 runs (84 to 93 atoms): 29 to 41 s each on 16 vCPUs (AMD EPYC).", "searches for saddles and their ends with a learned potential, and not DFT (93 atoms): 30 s on one shared H100.", "rev-vdW-DF2 force constants of an adsorbate by finite differences in our DFT code, 2 runs (93 atoms): 291 to 397 s each on 16 vCPUs (AMD EPYC)."]}